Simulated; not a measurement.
{"formula": "La8Bi4SbTe3", "space_group": "R-3m", "property": "Mössbauer parameters", "of": {"nucleus": "121Sb"}, "method": {"name": "r²SCAN+rVV10", "program": "dft", "known_error": "In our tests its isomer shifts missed 16 measured ones by 0.5 mm/s on average, and its quadrupole couplings missed 83 measured ones of various elements, three of them Sb's, by 10% in the median."}, "notes": ["The parameters are for atoms at rest. Velocities are for the γ ray of 37.13 keV. The coupling is eQVzz, for the ground level's tabulated quadrupole moment Q of −543 mb (Stone, IAEA, INDC(NDS)-0833, 2021).", "The isomer shift is against InSb, from the density at the nucleus by a straight line that is fitted to the measured shifts of 16 sites. In our tests that line put InSb itself at +0.47 mm/s, and not at zero. How well it ranks similar crystals hasn't been tested.", "Spin–orbit coupling is left out, which can move the gradients at and beside Bi, Sb and Te. In our tests it moved some heavy elements' by next to nothing, and Bi's in Bi₂Se₃ by over half."], "structure": {"cell": {"a": 9.277, "c": 22.65}, "sites": [["La", "6c", 0, 0, 0.251], ["La", "18h", 0.1649, 0.8351, 0.5833], ["Bi", "3a", 0, 0, 0], ["Bi", "9e", 0.5, 0, 0], ["Sb", "3b", 0, 0, 0.5], ["Te", "9d", 0.5, 0, 0.5]], "relaxed_in": "r²SCAN+rVV10", "starting_structure": "a calculated one from the Alexandria database"}, "values": {"sites": {"Sb": {"isomer_shift_mm_per_s": 1.15, "quadrupole_coupling_mm_per_s": 0.78, "Vzz_1e21_V_per_m2": -1.77, "asymmetry": 0, "Vzz_axis": "along c"}}}, "ground_state": {"method": "r²SCAN+rVV10", "program": "dft", "energy_above_hull_meV_per_atom": 4, "magnetic_order": "none"}, "notes_on_the_results": {"notes": ["By Löwdin's projections, Sb's valence shell holds 1.54 s and 3.92 p electrons, of which the p orbital along the axis of Vzz holds 1.30 electrons, and the two across it 1.31 each on average. These counts move charge from anions to cations, so they compare only between sites with like neighbours, and to about 0.03 electron. In our tests an imbalance of under 0.2 electron followed the gradient poorly. In a few test crystals an s electron was worth about −19 mm/s of shift, and a p electron +1."]}, "run_times": {"this_property": ["r²SCAN+rVV10 single point with electric field gradients, 2 runs (16 atoms): 21 s (196 k-points) and 30 s (7×7×7 k-mesh) on 16 vCPUs (AMD EPYC).", "r²SCAN+rVV10 single point (16 atoms, 7×7×7 k-mesh): 37 s on 16 vCPUs (AMD EPYC).", "Together these used 23 vCPU-minutes."]}}